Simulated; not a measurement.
{"formula": "C2H4AlCl4Cu", "space_group": "Pna2_1", "property": "spin–orbit splittings at the band edges", "method": {"name": "r²SCAN with spin–orbit coupling", "program": "dft", "known_error": "In our tests on 11 semiconductors with no atom heavier than tellurium, r²SCAN's split-off energies were typically 5% under the measured ones (in Carrier and Wei, arXiv:cond-mat/0403409), while its gaps are usually too narrow, and its spin splittings have had only one test against measurement (Sakano et al., arXiv:1205.3005)."}, "notes": ["The bands, and so the gap, were made self-consistent with spin–orbit coupling, with no atom moved.", "Coordinates of k are in the reciprocal axes of the conventional cell.", "The remaining notes are on the crystal's structure and ground state.", "r²SCAN binds monovalent Cu in halides too weakly against divalent Cu and the metal, by 0.3 to 0.5 eV for each Cu atom in our tests against measurement. So it makes the real CuCl, CuBr and CuI unstable, and halides with less Cu too stable.", "r²SCAN+rVV10 puts Cu's and Ag's filled d levels too high, so such a compound's gap is typically 1 to 2 eV too narrow, and can close."], "values": {"r²SCAN_gap_without_the_coupling_eV": 3.89, "r²SCAN_gap_with_the_coupling_eV": 3.86, "valence_top_at": "zone-boundary point k = (0.5, 0, 0)", "conduction_bottom_at": "Γ", "valence_spin_splitting_meV": 0, "conduction_spin_splitting_meV": 0, "conduction_spin_splitting_coefficient_α_eV_Å": "under 0.05"}, "structure": {"cell": {"a": 7.172, "b": 15.785, "c": 6.921}, "sites": [["Cu", "4a", 0.0766, 0.0823, 0], ["Al", "4a", 0.187, 0.1295, 0.509], ["C", "4a", 0.0639, 0.8058, 0.5023], ["C", "4a", 0.1886, 0.8717, 0.5156], ["H", "4a", 0.0175, 0.7722, 0.6306], ["H", "4a", 0.0347, 0.7757, 0.3645], ["H", "4a", 0.2409, 0.3956, 0.8879], ["H", "4a", 0.2566, 0.3917, 0.1545], ["Cl", "4a", 0.0808, 0.9366, 0.0133], ["Cl", "4a", 0.1327, 0.2607, 0.5071], ["Cl", "4a", 0.1683, 0.5902, 0.2672], ["Cl", "4a", 0.1671, 0.5888, 0.7548]], "relaxed_in": "r²SCAN+rVV10", "starting_structure": "a measured one from the Crystallography Open Database"}, "ground_state": {"method": "r²SCAN+rVV10", "program": "dft", "energy_above_hull_meV_per_atom": 63, "magnetic_order": "none"}, "notes_on_the_results": {"notes": ["Without the coupling, neither edge is a threefold level that lies clear of the other bands, so no split-off energy is given.", "Spins at the valence edge: the band's two branches lie within 1 meV of each other. At the zone-boundary point k = (0.5, 0, 0) the level is fourfold, or nearly, so no one linear coefficient describes it.", "Spins at the conduction edge: the band's two branches lie within 1 meV of each other. Near Γ they have no splitting that is linear in k, or one with a coefficient under 0.05 eV Å.", "The remaining notes are on the crystal's structure and ground state.", "Its volume ends 6% smaller than in the measured structure from which it began. The calculation leaves out thermal and zero-point expansion."]}, "run_times": {"this_property": ["r²SCAN single point (48 atoms, 18 k-points): 24 s on 4 vCPUs (AMD EPYC).", "r²SCAN single point (48 atoms, 60 k-points): 30 s on 16 vCPUs (AMD EPYC).", "r²SCAN single point with band energies, 2 runs (48 atoms, 18 k-points): 21 s (bands at 16 k-points) and 35 s (bands at 37 k-points) on 16 vCPUs (AMD EPYC).", "r²SCAN+SOC single point with band energies (48 atoms, 18 k-points, with a search for the band edges over many further k-points): 3.2 min on 16 vCPUs (AMD EPYC).", "Together these used 75 vCPU-minutes."]}}